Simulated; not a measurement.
{"formula": "CaRh2Si", "space_group": "P6_3/mmc", "property": "optical response and colour of a metal", "method": {"name": "r²SCAN", "program": "dft", "known_error": "In our tests on 21 metals, its reflectance near 633 nm missed the measured one by 4 percentage points in the median, but by 19 to 28 in copper, TiN and AuAl₂, and in an earlier test by 38 in VN."}, "notes": ["The spectrum is that of independent particles, without local fields or spin–orbit coupling. The free electrons' damping isn't calculated, but taken as 0.1 eV. The transitions between bands are smeared by 0.1 eV, and their lifetimes, which would smooth peaks and dips, are left out.", "A reflectance is a flat surface's at normal incidence, and the colour is that of its mirror reflection in daylight. They and ε are means over polarisations. The film is free-standing and has that mean ε, and the sunlight is AM1.5G. The sphere is far smaller than the wavelength, and a value for a range is a mean over photon energy.", "The lowest plasmon is taken as the first energy at which ε₁ rises through zero with an ε₂ under 2, or under 5 if that zero is sharp. The strongest peak of energy loss can lie far higher. Over 8 eV ε₁ often grazes zero, so the plasmon can be many eV wide, and another zero could have counted. Its energy hasn't been tested against measurement."], "values": {"unscreened_plasma_energy_of_free_electrons_eV": 3.63, "least_unscreened_plasma_energy_over_polarisations_eV": 2.42, "polarisation_of_plasmon_and_onset": "along c", "lowest_plasmon_eV": 12.1, "interband_onset_eV": null, "reflectance_percent": {"450 nm": 56, "550 nm": 62, "633 nm": 60, "650 nm": 60}, "permittivity_at_633_nm": {"ε1": -4.8, "ε2": 18}, "interband_ε2": {"0.5 eV": 77, "0.75 eV": 39, "1 eV": 31, "1.25 eV": 34, "1.5 eV": 27, "2 eV": 18, "3 eV": 8.0, "5 eV": 4.9}, "plasmonic_quality_−ε1/ε2_at_633_nm": 0.26, "colour_CIELAB": {"L*": 83, "a*": -3, "b*": 4, "C*": 5}, "sunlight_absorbed_by_an_opaque_piece_percent": 38, "daylight_through_a_10_nm_film_percent": 25, "width_of_hyperbolic_range_eV": 0.0, "absorption_of_a_small_sphere_in_water_um2_per_um3": {"400 to 700 nm": 20, "700 to 1350 nm": 4.1}, "mean_interband_ε2_from_800_to_2500_nm": 37}, "structure": {"cell": {"a": 5.595, "c": 14.753}, "sites": [["Ca", "2c", "1/3", "2/3", 0.25], ["Ca", "4f", "1/3", "2/3", 0.0402], ["Rh", "12k", 0.1651, 0.3302, 0.6326], ["Si", "2a", 0, 0, 0], ["Si", "2b", 0, 0, 0.25], ["Si", "2d", "1/3", "2/3", 0.75]], "relaxed_in": "r²SCAN", "starting_structure": "a calculated one from the Open Quantum Materials Database"}, "ground_state": {"method": "r²SCAN", "program": "dft", "energy_above_hull_meV_per_atom": 0, "magnetic_order": "none"}, "notes_on_the_results": {"notes": ["The free electrons' plasma energy is 3.63 eV (2.4 across c and 5.3 along c). The plasmon is given for light polarised along c, where the crystal conducts best. That polarisation's ε₁ first rises through zero at 4.75 eV, but with an ε₂ of 5.5 that is too damped to count as a plasmon. The lowest zero that is sharp, or has little loss, is the plasmon at 12.10 eV.", "For light polarised along c, the ε₂ of the transitions between bands is already over 1 at 0.3 eV, the lowest energy that is looked at, so no onset is given. A clear window, in which it stays under 1 just above the plasmon, is looked for only where the plasmon lies under 5 eV.", "At 633 nm, by axis, ε is 1.3 + 20i across c and −17 + 15i along c. Depending on the polarisation, it reflects 53% across c and 75% along c, a contrast of 23 points by the unrounded values.", "The absorption of a small sphere of it in water has no strong, clear peak between 0.5 and 5 eV, but rises to 63 μm² per μm³ by 5 eV. The sphere's plasmon needs ε₁ near −3.5 and a small ε₂.", "From 0.55 eV to 1.42 eV, ε₁ is negative for one polarisation and positive for another, and that is the widest of several such stretches. But to count as hyperbolic it has to be larger in size than ε₂ in both, and no such range is 0.05 eV wide. Within that stretch it comes nearest at 1.01 eV, where ε is 16 + 30i across c and −52 + 37i along c."]}, "run_times": {"this_property": ["r²SCAN single point with independent-particle optics (24 atoms, 192 k-points, 354 bands, k·p interpolation between the k-points): 4.2 min on 4 vCPUs (AMD EPYC)."]}}